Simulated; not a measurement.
{"formula": "Na2CePrS4", "space_group": "P2/m", "property": "band gap", "method": {"name": "HSE06, without phonons or spin–orbit coupling", "program": "our DFT code", "known_error": "We have no test on such magnets, and in our tests on 44 magnetic insulators of 3d metals HSE06 missed the measured gap by 0.7 eV on average."}, "notes": ["Real 4f levels can lie within the gap, and absorb light below it.", "Coordinates of k are in the reciprocal axes of the conventional cell.", "The remaining notes are on the crystal's structure and ground state.", "Pr is calculated as trivalent, with its 4f electrons held in the core, so their moment and levels are left out. Its PAW file is pslibrary's, regenerated with an added f projector that was set by agreement with VASP.", "r²SCAN leaves the 4f electron of trivalent Ce at the Fermi level, which can make an insulator a metal. A partly filled 4f shell has several states in r²SCAN, and a calculation can end in one that is up to 0.1 eV per atom above the lowest.", "r²SCAN can choose the wrong magnetic order, or give one to a crystal that really has none."], "caution": "The crystal's structure or ground state is in some doubt; see the notes after the results.", "values": {"band_gap_eV": 2.82, "gap_type": "direct", "valence_top_at": "zone-boundary point k = (0.5, 0.5, −0.5)", "conduction_bottom_at": "zone-boundary point k = (0.5, 0.5, −0.5)", "least_direct_gap_eV": 2.82}, "structure": {"cell": {"a": 7.058, "b": 4.164, "c": 7.211, "beta": 109.9}, "sites": [["Na", "1a", 0, 0, 0], ["Na", "1f", 0, 0.5, 0.5], ["Ce", "1e", 0.5, 0.5, 0], ["Pr", "1g", 0.5, 0, 0.5], ["S", "2m", 0.2643, 0, 0.7554], ["S", "2n", 0.2634, 0.5, 0.2537]], "relaxed_in": "r²SCAN", "starting_structure": "a calculated one from the Alexandria database"}, "ground_state": {"method": "r²SCAN", "program": "our DFT code", "energy_above_hull_meV_per_atom": 0, "band_gap_eV": 0.73, "magnetic_order_without_the_4f_moments_of_Pr": "ferromagnetic", "kind_of_order_is_decided_in_this_method": false}, "notes_on_the_results": {"notes": ["Both edges belong to the majority spin.", "The valence bands are as high at the zone-boundary point k = (0, 0.5, 0.5), to within 0.01 eV.", "The remaining notes are on the crystal's structure and ground state.", "The magnetic order is undecided, since the lowest states are too close to rank with confidence."]}, "run_times": {"this_property": ["Our DFT code, HSE06 single point with band energies (8 atoms, 45 k-points, bands at 7 k-points, spin-polarised): 6.8 min on 16 vCPUs (Intel Xeon)."]}}